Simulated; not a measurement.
{"formula": "C18H18N4O8S2Zn", "space_group": "P-1", "property": "band gap under pressure", "method": {"name": "r²SCAN+rVV10, from cells of slightly less and more volume with the shape and atoms relaxed, at 0 K", "program": "dft", "known_error": "In our tests of r²SCAN on nine mostly stiff crystals without moments, the gap's dE/d ln V was on average 1.0 eV from the measured one and its dE/dP 7 meV per GPa, though a soft crystal's error per GPa can be many times that."}, "notes": ["Its molecules, chains or layers are only weakly bound to one another, so the modulus, and any slope per GPa, is rough.", "The remaining notes are on the crystal's structure and ground state.", "In a crystal of molecules, the gap in r²SCAN+rVV10 was typically 35 to 45% narrower than by G₀W₀ in our tests."], "structure": {"cell": {"a": 6.186, "b": 6.727, "c": 12.505, "alpha": 101.95, "beta": 95.27, "gamma": 106.49}, "sites": [["N", "2i", 0.0419, 0.9272, 0.832], ["N", "2i", 0.1102, 0.3091, 0.5876], ["H", "2i", 0.0818, 0.7089, 0.0845], ["H", "2i", 0.2188, 0.7037, 0.9878], ["H", "2i", 0.254, 0.6255, 0.2353], ["H", "2i", 0.2983, 0.2519, 0.4161], ["H", "2i", 0.2864, 0.3516, -0.0212], ["H", "2i", 0.3054, 0.1486, 0.2139], ["H", "2i", 0.3934, 0.9997, 0.8617], ["H", "2i", 0.4299, 0.9043, 0.6633], ["H", "2i", 0.3978, 0.3542, 0.0983], ["Zn", "1a", 0, 0, 0], ["C", "2i", 0.0565, 0.3605, 0.6907], ["C", "2i", 0.0667, 0.8179, 0.6064], ["C", "2i", 0.0717, 0.7537, 0.4883], ["C", "2i", 0.1421, 0.1945, 0.3569], ["C", "2i", 0.146, 0.1385, 0.2448], ["C", "2i", 0.1704, 0.661, 0.3056], ["C", "2i", 0.2351, 0.4436, 0.7915], ["C", "2i", 0.2438, 0.942, 0.7976], ["C", "2i", 0.2627, 0.8895, 0.6866], ["O", "2i", 0.1615, 0.4603, 0.8841], ["O", "2i", 0.1918, 0.8037, 0.0504], ["O", "2i", 0.3086, 0.2584, 0.0269], ["O", "2i", 0.4404, 0.495, 0.7807], ["S", "2i", 0.3211, 0.7459, 0.4355]], "relaxed_in": "r²SCAN+rVV10", "starting_structure": "a measured one from the Crystallography Open Database"}, "values": {"gap_slope_with_pressure_meV_per_GPa": -75.5, "gap_slope_with_log_volume_eV": 1.5, "least_direct_gap_slope_with_log_volume_eV": 1.7, "hydrostatic_bulk_modulus_GPa": 19.9}, "ground_state": {"method": "r²SCAN+rVV10", "program": "dft", "energy_above_hull_meV_per_atom": 196, "band_gap_eV": 2.81, "magnetic_order": "none"}, "notes_on_the_results": {"notes": ["With 2% less and more volume (steps of 0.02 in ln V), and the shape and atoms relaxed, the pressure changes by +0.43 and −0.37 GPa, which is a bulk modulus of 19.9 GPa. Each 1% of volume changes a by 0.46%, b by 0.60% and c by 0.10%, and the angles too.", "The r²SCAN+rVV10 gap changes by −31 meV when squeezed and by +29 meV when stretched, so dE/d ln V is 1.50 eV and dE/dP is −75.5 meV per GPa.", "The least direct gap changes by −36 meV when squeezed and by +32 meV when stretched, so its dE/d ln V is 1.70 eV and its dE/dP is −85.4 meV per GPa.", "The remaining notes are on the crystal's structure and ground state.", "Its volume ends 6% smaller than in the measured structure from which it began. The calculation leaves out thermal and zero-point expansion."]}, "run_times": {"this_property": ["r²SCAN+rVV10 relaxation in a fixed cell, 11 runs (51 atoms, 96 k-points): from 37 s (1 step) to 3.2 min (10 steps) on 16 vCPUs (Intel Xeon), summing to 19 min.", "r²SCAN+rVV10 single point with band energies, 3 runs (51 atoms, 24 k-points, bands at 63 k-points): 18 to 24 s each on 16 vCPUs (Intel Xeon), summing to 65 s.", "Together these used 5.4 vCPU-hours."]}}